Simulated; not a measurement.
{"fragment": "CHNCHC", "formula": "C3H2N", "face": "CoSi(100)", "about": "Part of a network of reactions for the thermal atomic layer deposition of CoSi on itself. The slab was cut from the crystal at rev-vdW-DF2's lattice (a = 4.419 Å), and is 7.5 Å thick, with its lowest 50% of atoms held and Co and Si outermost. In rev-vdW-DF2 it had the lowest surface energy, by only 1 to 3%, of 29 endings of 6 low-index faces that aren't polar, each in its smallest cell, at chemical potentials midway between those of the film's equilibria with its two neighbouring solids. In rev-vdW-DF2's tests of this slab with Cl, CO and an adatom, a finer k-mesh than the energies' moved an energy of adsorption by up to 0.008 eV (0.5%), a wider cell (where the site was the same) by 0.005 eV (0.3%), and more held layers by 0.01 eV (0.7%), where the percentages are of those energies' mean size. The clean slab has no moment in rev-vdW-DF2, but r²SCAN+rVV10 has a magnetic state that is 20 meV an atom lower, which isn't used.", "method": "Plane-wave PAW DFT. rev-vdW-DF2 made the structures and vibrations, from starts that learned potentials proposed, and r²SCAN+rVV10, optB88-vdW and RPBE are single points on those structures. optB88-vdW is close kin to rev-vdW-DF2, so their agreement shows little, and RPBE has no dispersion, so it binds large fragments too weakly. A star marks what is adsorbed. Each fragment is alone in its cell on a clean face, where a film that grows is crowded and rough. Energies are electronic, with no zero-point energy unless they say so. The slab is Co48Si48, with its lowest 48 atoms held, in a cell of 1.17 nm² by 22.5 Å, with a dipole correction. Its k-mesh is 2×2 shifted for structures and 3×3 for energies, which are extrapolated from a Gaussian smearing of 0.2 eV. Each energy had a search for lower electronic states. rev-vdW-DF2's also tested for a magnet, and the other methods have spin only where it found one. Free molecules and solids were relaxed in rev-vdW-DF2 too, in cells and meshes of their own, and each method has one cutoff for them and the slab. Atoms count as bonded within 1.22 times the sum of their covalent radii plus 0.1 Å, and hollows of different stacking aren't told apart. Wavenumbers are with the slab held still, so by the reduced mass the stretch of a bond to one of its atoms is too low, by up to about half where that atom is much the lighter.", "search": "The learned potential PET-MAD relaxed 112 starts, which were made by docking it at random sites. It then tried 64 changes to the lowest. Another learned potential relaxed 144 more starts. DFT relaxed 5 of the proposed structures.", "known_errors": ["Against 9 binding energies of H, O and small molecules on Ru, Rh and Ir, derived from measurements, the mean absolute error was 0.33 eV (29% of the mean size) in rev-vdW-DF2, 0.49 (43%) in r²SCAN+rVV10, 0.33 (29%) in optB88-vdW and 0.29 (25%) in RPBE. In rev-vdW-DF2, all of them were too strong. RPBE's error is mostly that of NH₃ and two alkanes, which it binds too weakly or not at all. In rev-vdW-DF2, 7 differences between them of over 0.2 eV (0.61 on average) were 25% off, and 100% had the right sign. So rev-vdW-DF2 missed our pass mark (0.2 eV and 25%, with differences under 50% off and 85% right in sign). Trends between faces are barely tested. No measured case had a halogen, a precursor or a large ligand, or was on Mo or a compound.", "A random 75 early fragments were searched again, about three times as hard and from another seed. In rev-vdW-DF2 that found a state over 0.1 eV lower (3% of a mean formation energy) in 6 of them, by at most 0.8 eV. The larger ones among them had had about 50 to 65 starts on PET-MAD, where later ones have 112."], "first_starts_that_became_something_else_on_PET-MAD": {"CHCNCH*": 3, "cyclo[CCHNCH]*": 2, "CCHNC* + H*": 1}, "formation_energy_eV": {"reaction": "3 CH4(g) + NH3(g) → CHNCHC* + 6.5 H2(g)", "rev-vdW-DF2": 4.42, "r²SCAN+rVV10": 4.82, "optB88-vdW": 4.44, "RPBE": 5.94, "range": "1.52 eV, 31% of their mean size (0.40 eV without RPBE)", "signs": "agree"}, "in_rev-vdW-DF2": {"bonded": "C to 2 Co and 2 Si; N to 1 Co; C to 1 Co and 1 Si", "bonds_to_the_slab_Å": {"C1–Si(s)": [1.82, 1.92], "C1–Co(s)": [2.17, 2.19], "N4–Co(s)": [1.95], "C5–Si(s)": [1.9], "C5–Co(s)": [2.02]}, "own_bonds_Å": {"C1–C2": 1.42, "C2–H3": 1.1, "C2–N4": 1.37, "N4–C5": 1.36, "C5–H6": 1.1}, "bader_charge_e": -2.38, "bader_charges_e": {"C1": -1.51, "C2": 0.39, "H3": 0.06, "N4": -1.08, "C5": -0.31, "H6": 0.07}, "work_function_eV": {"clean": 4.79, "with_it": 4.64}, "d_band_centre_of_the_bonded_atoms_when_clean_eV": -1.15, "largest_move_of_a_slab_atom_Å": 0.37, "wavenumbers_cm-1": "205 279 340 403 438 450 512 598 775 791 815 1008 1175 1219 1302 1364 3000 3031", "poses_and_their_eV_above_it_on_the_structures_mesh": [["C to 2 Co and 2 Si; N to 1 Co; C to 1 Co and 1 Si", 0.0], ["C to 2 Co and 2 Si; C to 1 Co and 1 Si", 0.38], ["C to 2 Co and 2 Si; C to 1 Co", 0.5], ["C to 2 Co and 1 Si; C to 1 Co", 0.64]], "structure_Å": "C1 0.00 0.00 0.59; C2 -0.95 -0.54 1.49; H3 -1.53 0.12 2.15; N4 -1.10 -1.88 1.70; C5 -2.31 -2.48 1.50; H6 -2.61 -3.34 2.11; Co(s) -1.65 -0.27 -0.79; Si(s) 0.52 -1.26 -0.77; Si(s) -0.01 1.76 0.10; Co(s) 2.07 0.38 -0.01; Co(s) -0.99 -2.86 0.02; Si(s) -3.36 -1.69 0.12"}, "run_times": ["a search for a fragment's poses with the learned potential PET-MAD (102 atoms): 1,032 s on 16 vCPUs (AMD EPYC).", "relaxations with a learned potential, and not DFT (102 atoms): 23 s on one shared H100.", "rev-vdW-DF2 relaxation of a slab, 6 runs (96 to 102 atoms): 26 to 197 s each on 16 vCPUs (AMD EPYC, Intel Xeon).", "rev-vdW-DF2 single point on a slab, with a search for lower electronic states, 3 runs (96 to 102 atoms): 20 to 500 s each on 16 vCPUs (AMD EPYC).", "r²SCAN+rVV10 single point on a slab, with a search for lower electronic states, 2 runs (96 to 102 atoms): 140 to 260 s each on 16 vCPUs (AMD EPYC).", "optB88-vdW single point on a slab, with a search for lower electronic states, 2 runs (96 to 102 atoms): 38 to 91 s each on 16 vCPUs (AMD EPYC).", "RPBE single point on a slab, with a search for lower electronic states, 2 runs (96 to 102 atoms): 33 to 58 s each on 16 vCPUs (AMD EPYC).", "rev-vdW-DF2 force constants of an adsorbate by finite differences in the DFT code (102 atoms): 598 s on 16 vCPUs (AMD EPYC)."]}